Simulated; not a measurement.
{"formula": "AlVO3", "space_group": "P2_1/m", "property": "magnetic ordering temperature, exchange couplings and magnons", "method": {"name": "r²SCAN linear response, with a classical Monte Carlo", "program": "The DFT code and UppASD 6.0.2"}, "notes": ["These values belong to the calculated collinear order, which may well not be the real one, and another order would have others.", "The spins are turned slightly, with all the electrons free to relax, and the energy is mapped on E = −Σ J e·e over pairs of unit vectors, so a positive J favours parallel spins.", "The response leaves out the U with which the crystal was relaxed.", "The model leaves out anisotropy, which can hold a collinear order against a small gain.", "The Curie–Weiss temperature is much rougher than an ordering temperature, and can have the wrong sign where couplings compete.", "A coupling's neighbours are the number of such pairs that an atom of its first site has, on average.", "With the same couplings, quantum spins S would have mean-field and Curie–Weiss temperatures (S + 1)/S times as large as these classical ones.", "The remaining notes are on the crystal's structure and ground state.", "In our tests on oxides, the gap in r²SCAN with a U missed measured ones by 0.5 eV on average, and was about as often too wide as too narrow.", "r²SCAN+U can choose the wrong magnetic order, or give one to a crystal that really has none."], "caution": "Some of these results are doubtful; see the notes after them.", "structure": {"cell": {"a": 5.028, "b": 3.107, "c": 7.105, "beta": 103.34}, "sites": [["Al", "2e", 0.1394, 0.25, 0.153], ["V", "2e", 0.2806, 0.25, 0.5867], ["O", "2e", 0.4559, 0.25, 0.3548], ["O", "2e", 0.8037, 0.25, 0.9485], ["O", "2e", 0.9592, 0.25, 0.3497]], "relaxed_in": "r²SCAN+U (U = 1 eV on V)", "starting_structure": "a calculated one from the Alexandria database"}, "values": {"neel_temperature_K": null, "mean_field_temperature_K": 224, "curie_weiss_temperature_K": -250, "model_keeps_the_order": false, "magnon_bandwidth_meV": null, "mean_spins_with_what_they_induce_μB": {"V": 1.91}, "chief_couplings": [{"pair": "V–V", "distance_Å": 3.11, "neighbours": 2, "spins": "opposed", "J_meV": -29.1}, {"pair": "V–V", "distance_Å": 3.17, "neighbours": 1, "spins": "opposed", "J_meV": -2.1}, {"pair": "V–V", "distance_Å": 3.17, "neighbours": 1, "spins": "parallel", "J_meV": 0.4}, {"pair": "V–V", "distance_Å": 3.21, "neighbours": 1, "spins": "opposed", "J_meV": -3.4}, {"pair": "V–V", "distance_Å": 3.21, "neighbours": 1, "spins": "parallel", "J_meV": -1.3}, {"pair": "V–V", "distance_Å": 7.76, "neighbours": 6, "spins": "83% opposed", "J_meV": 0.0}]}, "ground_state": {"method": "r²SCAN+U", "program": "dft", "energy_above_hull_meV_per_atom": 94, "magnetic_order": "antiferromagnetic"}, "notes_on_the_results": {"notes": ["In this calculation it is an insulator.", "All of one atom's couplings add up to: V +62.2 meV. In such a sum each counts as positive where it favours this order. The model fades them out between 7 and 14 Å, and each sum is of the faded ones, though the chief couplings are given whole. Pairs that the crystal's symmetry relates have different couplings in this order, which no Heisenberg model on a rigid lattice would give. The couplings are therefore averaged for all but the magnons, and then add up to: V +57.5 meV. In the model, parallel spins lie 61 meV per spin above this order, with the structure held.", "Cooled in UppASD, the model ends in a spiral or canted state, 0.22 meV per spin below this order. That gain is 0.7% of the cooled state's energy. In that state the V–V pairs at 3.17 Å that are opposed in this order have a mean cosine of +0.67, and the V–V pairs at 3.17 Å that are parallel in this order have a mean cosine of −0.67.", "In a classical Monte Carlo (UppASD) the cooled state orders at 14 K, against 224 K in mean field. Since that state isn't the collinear order that was calculated, only the mean-field figure, which is nearly the same for both, is given as a value. Its couplings of over a twentieth of the strongest join the spins only into chains. The Monte Carlo's figure then rests on what little holds the order together, and on the shape of the sample that was simulated, so it isn't given as a value. Whether and where the real crystal orders would also depend on quantum fluctuations and on the anisotropy, which is left out.", "The response is on a k-mesh of 96 points, with a smearing of 0.05 eV.", "The remaining notes are on the crystal's structure and ground state.", "Another structure of this formula, one from the Materials Project in space group R-3, lies 71 meV per atom below the crystal."]}, "run_times": {"this_property": ["r²SCAN single point (20 atoms, 72 k-points, spin-polarised, light settings): 13 s on 16 vCPUs (AMD EPYC).", "r²SCAN single point with exchange couplings (20 atoms, 96 k-points, spin-polarised): 2.4 min on 16 vCPUs (Intel Xeon).", "UppASD, classical Heisenberg Monte Carlo temperature scan with the model's ground state and spin waves (4 spins and 416 couplings per cell, supercells of some thousands of spins): 4.2 min on 2 vCPUs (AMD EPYC).", "Together these used 50 vCPU-minutes."]}}